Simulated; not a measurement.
{"formula": "Mg5Ag", "space_group": "P-62m", "property": "Bader charges", "method": {"name": "r²SCAN, with Bader's analysis of the density", "program": "our DFT code", "known_error": "In our tests on over 100 crystals, our DFT code's and VASP's mean charges of an element differed by 0.01 e in the median, and by about 0.3 e at most, in perchlorates, where our DFT code's match a calculation with all the electrons."}, "notes": ["Sites are numbered by element in the order of the structure's list, and are given only where an element's atoms differ by 0.05 e or more.", "A Bader charge is not an oxidation state: in a salt it's usually smaller, and in an alloy it also counts how the atoms share the space.", "Our own script averages the atoms' charges, and gives any maximum of the density on a bond between two like atoms of a non-metal or metalloid to those atoms.", "Electrons between the atoms, as in an electride, count as an atom's unless the density has a maximum there."], "structure": {"cell": {"a": 5.38, "c": 4.932}, "sites": [["Mg", "2c", "1/3", "2/3", 0], ["Mg", "3g", 0.3212, 0, 0.5], ["Ag", "1a", 0, 0, 0]], "relaxed_in": "r²SCAN", "starting_structure": "a calculated one from the Open Quantum Materials Database"}, "values": {"mean_charges_e": {"Mg": 1.18, "Ag": -3.59}, "charges_of_unlike_sites_e": {"Mg1": 1.22, "Mg2": 1.16}, "mean_basin_volumes_Å3": {"Mg": 10.1, "Ag": 51.2}, "electrons_outside_the_atoms_per_formula_unit": 2.33}, "ground_state": {"method": "r²SCAN", "program": "our DFT code", "energy_above_hull_meV_per_atom": 29, "magnetic_order": "none"}, "notes_on_the_results": {"notes": ["The density has maxima away from the nuclei, whose 2.33 electrons per formula unit belong to no atom.", "The basins leave out 18% of the cell, where the density is under 0.001 electrons per bohr³ or belongs to no atom."]}, "run_times": {"this_property": ["Our DFT code, r²SCAN single point with Bader charges (6 atoms, 810 k-points): 17 s on 4 vCPUs (AMD EPYC)."]}}